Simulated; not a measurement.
{"formula": "RhIn3", "space_group": "P4_2/mnm", "property": "core-level shift in X-ray photoemission", "of": {"line": "Rh 3d", "reference": "rhodium, in space group 225"}, "method": {"name": "r²SCAN without spin–orbit coupling, with a core electron lifted to the Fermi level on one atom in a supercell of 32 atoms, and the valence electrons relaxed (ΔSCF). Our own script subtracts the reference crystal's result", "program": "VASP 6.6.1", "known_error": "In our tests on 43 lines of metals it missed the measured shifts by 0.3 eV on average, and Pd's and Pt's in intermetallics were about 0.6 too high."}, "notes": ["A positive shift is a higher binding energy than the reference's. The initial-state part is from the level's depth in the ground state, and the screening part is positive where the hole is screened less well than in the reference. Satellites, vibrations and surfaces are left out.", "The level's depth is from the crystal's own cell, and the screening part from two runs of the supercell with the same settings, with the hole and without. There the hole's atom is a species of its own, and the others may have softer PAW files.", "The reference was calculated at its measured structure."], "caution": "The crystal's structure or ground state is in some doubt; see the notes after the results.", "structure": {"cell": {"a": 7.027, "c": 7.189}, "sites": [["Rh", "4f", 0.1561, 0.1561, 0], ["In", "4c", 0, 0.5, 0], ["In", "8j", 0.3485, 0.3485, 0.2579]], "relaxed_in": "r²SCAN", "starting_structure": "a calculated one from the Materials Project"}, "values": {"binding_energy_from_the_fermi_level_eV": 307.26, "binding_energy_shift_eV": 0.06, "initial_state_part_eV": -0.34, "screening_part_eV": 0.4, "counted_from": "the Fermi level", "reference_counted_from": "the Fermi level"}, "ground_state": {"method": "r²SCAN", "program": "our DFT code", "energy_above_hull_meV_per_atom": 0, "magnetic_order": "none"}, "notes_on_the_results": {"notes": ["The remaining notes are on the crystal's structure and ground state.", "Learned potentials relaxed some other structures of this formula and put them higher, and DFT didn't calculate them, so one may still be lower."]}, "run_times": {"this_property": ["VASP, r²SCAN ground state with its core levels, 2 runs: 19 s (1 atom, 25×25×25 k-mesh) and 11 min (16 atoms, 250 k-points) on 16 vCPUs (AMD EPYC).", "VASP, r²SCAN ΔSCF core-level binding energy from a ground state and a core-hole run, 2 runs: 7.0 min (27 atoms, 4×4×4 k-mesh) and 9.9 min (32 atoms, 75 k-points) on 16 vCPUs (AMD EPYC).", "Together these used 7.5 vCPU-hours.", "Its runs, timed or not, include those on its reference."]}}